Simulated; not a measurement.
{"formula": "Hf2RhCu", "space_group": "P4/mmm", "property": "Bader charges", "method": {"name": "r²SCAN, with Bader's analysis of the density", "program": "our DFT code", "known_error": "In our tests on over 100 crystals, our DFT code's and VASP's mean charges of an element differed by 0.01 e in the median, and by about 0.3 e at most, in perchlorates, where our DFT code's match a calculation with all the electrons."}, "notes": ["A Bader charge is not an oxidation state: in a salt it's usually smaller, and in an alloy it also counts how the atoms share the space.", "Our own script averages the atoms' charges, and gives any maximum of the density on a bond between two like atoms of a non-metal or metalloid to those atoms.", "Electrons between the atoms, as in an electride, count as an atom's unless the density has a maximum there.", "The values leave out spin–orbit coupling."], "values": {"mean_charges_e": {"Hf": 1.49, "Rh": -1.87, "Cu": -1.1}, "mean_basin_volumes_Å3": {"Hf": 14.2, "Rh": 22.4, "Cu": 17.2}}, "structure": {"cell": {"a": 4.591, "c": 3.226}, "sites": [["Hf", "2e", 0, 0.5, 0.5], ["Rh", "1a", 0, 0, 0], ["Cu", "1c", 0.5, 0.5, 0]], "relaxed_in": "r²SCAN", "starting_structure": "a calculated one from the Alexandria database"}, "ground_state": {"method": "r²SCAN", "program": "our DFT code", "energy_above_hull_meV_per_atom": 61, "magnetic_order": "none"}, "run_times": {"this_property": ["Our DFT code, r²SCAN single point with Bader charges (4 atoms, 3,000 k-points): 29 s on 4 vCPUs (AMD EPYC)."]}}